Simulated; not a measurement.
{"formula": "LaPd2Al10", "space_group": "Fmmm", "property": "plasma frequency and Fermi velocity", "method": {"name": "r²SCAN", "program": "The DFT code and BoltzTraP2 26.3.1", "known_error": "In our tests on 28 metals, its plasma frequencies missed the measured ones by 13% in the median and were mostly too high, most of all in the magnets Fe and FeSn, at 1.7 and 2.6 times the measured."}, "notes": ["BoltzTraP2 interpolated the bands from 2823 irreducible k-points. The sums over the Fermi surface are at 300 K, without spin–orbit coupling. The plasma frequency is Drude's, unscreened. All electrons are taken to have one mean free path λ, which isn't calculated. Correlations that make electrons heavier are left out."], "values": {"plasma_frequency_eV": 5.05, "rms_fermi_velocity_1e5_m_per_s": 6.74, "resistivity_times_mean_free_path_1e-16_ohm_m2": 14.1, "lowest_plasma_frequency_eV": 4.09, "highest_plasma_frequency_eV": 5.66, "resistivity_times_mean_free_path_along_best_axis_1e-16_ohm_m2": 11.6, "resistivity_times_mean_free_path_along_worst_axis_1e-16_ohm_m2": 19.7}, "structure": {"cell": {"a": 5.421, "b": 12.528, "c": 13.118}, "sites": [["La", "4a", 0, 0, 0], ["Pd", "8d", 0.25, 0, 0.25], ["Al", "8e", 0.25, 0.25, 0], ["Al", "16m", 0, 0.1095, 0.384], ["Al", "16m", 0, 0.1726, 0.1798]], "relaxed_in": "r²SCAN", "starting_structure": "a calculated one from the Alexandria database"}, "ground_state": {"method": "r²SCAN", "program": "dft", "energy_above_hull_meV_per_atom": 60, "magnetic_order": "none"}, "notes_on_the_results": {"notes": ["The plasma frequency is 5.66 eV along c, 5.26 along a and 4.09 along b, with a root mean square of 5.05. On their own k-mesh, these sums have 0.37 states per eV and atom at the Fermi level.", "The resistivity times λ is 11.6 × 10⁻¹⁶ Ω m² along c, 13.3 along a and 19.7 along b, with a harmonic mean of 14.1."]}, "run_times": {"this_property": ["r²SCAN single point with band energies, 10 runs (13 atoms, 256 k-points): from 8 s (bands at 168 k-points) to 26 s (bands at 1,412 k-points) on 16 vCPUs (AMD EPYC), summing to 2.9 min.", "BoltzTraP2, band interpolation and Boltzmann transport, 5 runs (13 atoms): from 8 s (7 bands, 72 irreducible k-points) to 67 s (8 bands, 2,823 irreducible k-points) on 4 vCPUs (AMD EPYC), summing to 1.8 min.", "Together these used 54 vCPU-minutes."]}}